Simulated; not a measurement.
{"material": "amorphous Hf₅₄Si₄₆ oxynitride with 50% N", "nominal_atomic_percent": {"Hf": 20.77, "N": 30.77, "O": 30.77, "Si": 17.69}, "how_its_cells_were_made": "The learned potential PET-MAD-S 1.6 cooled 6 melts of about 100 atoms (starting temperature 4200 to 4400 K) at 93 to 98 K/ps, with its pressure corrected to DFT's, to 45% of their starting temperature, and then to 300 K in a few ps. VASP, in r²SCAN+rVV10 without spin, then relaxed each glass's atoms and volume at 0 K. Springs kept the hot anions from pairing. So fast a quench leaves more disorder than a real glass has, and the composition may really crystallise or unmix.", "cell": "Number 4 of 6. One cell's values scatter about the glass's.", "atoms_in_the_cell": {"Hf": 22, "N": 32, "O": 32, "Si": 18}, "structure": {"method": "A learned potential's quench, last relaxed in r²SCAN+rVV10 by our DFT code.", "cubic_cell_side_angstrom": 10.84, "positions_angstrom": {"Hf": [[10.79, 10.38, 8.67], [10.24, 8.55, 0.89], [6.54, 0.04, 10.22], [5.14, 9.16, 5.76], [3.69, 0.48, 8.39], [4.58, 8.35, 9.76], [9.24, 4.77, 5.27], [1.16, 1.39, 0.23], [0.33, 7.7, 4.64], [9.76, 5.27, 1.88], [0.07, 0.03, 5.02], [2.0, 4.2, 0.3], [5.0, 3.27, 10.15], [7.23, 6.45, 10.83], [8.24, 8.09, 6.34], [4.11, 0.58, 1.12], [7.79, 10.59, 4.03], [5.47, 8.57, 2.41], [0.98, 2.48, 8.15], [8.86, 3.15, 10.24], [6.02, 5.98, 5.25], [3.69, 3.48, 6.21]], "N": [[1.51, 0.74, 9.12], [9.83, 9.11, 5.34], [7.17, 3.48, 9.3], [10.5, 10.45, 10.81], [9.03, 5.35, 10.6], [10.72, 0.85, 6.92], [7.28, 8.66, 3.41], [10.72, 6.05, 5.82], [8.11, 1.17, 0.4], [5.61, 4.64, 0.95], [3.84, 1.53, 3.02], [7.61, 6.09, 2.11], [9.88, 3.93, 3.52], [7.12, 9.93, 6.14], [4.11, 10.21, 10.14], [5.72, 1.78, 0.52], [8.78, 7.46, 8.3], [0.61, 3.25, 10.08], [0.8, 5.55, 1.29], [5.83, 0.7, 8.4], [3.26, 2.22, 10.62], [4.7, 7.55, 4.24], [5.17, 7.33, 0.66], [10.3, 1.85, 1.6], [2.25, 7.84, 5.75], [9.43, 1.08, 4.23], [6.73, 1.41, 3.15], [8.35, 10.3, 8.67], [1.51, 8.2, 1.55], [9.89, 7.22, 2.81], [8.25, 8.24, 0.05], [8.06, 6.52, 4.85]], "O": [[2.88, 2.07, 7.35], [3.93, 5.55, 5.64], [3.66, 5.14, 10.26], [5.41, 10.53, 4.3], [3.28, 5.84, 1.82], [7.86, 1.51, 6.78], [6.3, 5.93, 9.09], [6.16, 4.55, 3.76], [6.21, 7.55, 6.52], [7.05, 4.81, 6.66], [2.7, 3.52, 4.49], [1.58, 6.56, 8.02], [9.77, 3.32, 6.48], [5.02, 2.23, 5.36], [3.67, 7.92, 8.11], [7.74, 3.45, 1.66], [10.74, 7.46, 10.12], [1.99, 6.56, 3.69], [1.28, 9.64, 3.79], [9.63, 2.09, 8.7], [3.71, 9.53, 2.45], [2.01, 0.1, 1.53], [4.93, 3.92, 7.99], [3.87, 10.2, 6.8], [1.9, 3.0, 1.89], [10.34, 5.23, 8.35], [9.18, 10.11, 2.2], [1.0, 1.73, 3.87], [6.39, 8.81, 9.23], [1.62, 4.18, 7.08], [5.89, 10.13, 1.23], [1.19, 9.11, 7.89]], "Si": [[2.45, 2.45, 3.33], [2.1, 9.55, 2.38], [8.07, 8.7, 9.26], [6.47, 4.56, 8.18], [8.21, 7.25, 3.29], [6.69, 4.65, 2.26], [9.37, 1.88, 7.08], [0.68, 5.5, 7.22], [5.2, 1.35, 4.0], [9.77, 6.39, 9.35], [9.49, 0.44, 1.1], [10.28, 2.25, 3.27], [7.05, 1.9, 1.57], [2.2, 7.93, 7.43], [7.19, 0.18, 7.48], [3.24, 6.85, 4.82], [1.84, 6.62, 2.03], [4.45, 5.81, 0.72]]}}, "density": {"method": "The volume that VASP's r²SCAN+rVV10 gave after the learned potential's quench.", "known_error": "It was 4% from the measured density (root mean square) in 45 oxide glasses and dense films.", "g_per_cm3": 7.03}, "thermal_conductivity": {"method": "Calculated by the harmonic theory of Allen and Feldman, in r²SCAN+rVV10 without spin, by our plane-wave PAW DFT code. That relaxed the cell's atoms again at its volume, to 0.003 eV/Å, and found its force constants by perturbation theory, at 500 eV and Γ. They were interpolated to 4×4×4 wavevectors, with the long-ranged forces of the Born charges. A mode's diffusivity sums its couplings to the others by the heat flux, and we gave that sum's delta function a Gaussian's standard deviation of 1.3 meV, which is four spacings of the lower half of the modes. The modes have Bose–Einstein statistics, and the structure is frozen at every temperature. Anharmonicity, the long free paths of sound waves, any electrons' heat and a film's interfaces are left out.", "known_error": "It usually reads low, and it failed its check on films. For about 55 bulk oxide glasses at room temperature, it gave a median 0.8 of the measured value, and 0.65 to 1.1 for eight in ten. About a quarter of those were measured as diffusivities, which we multiplied by our own heat capacities. For 19 oxide and nitride films the median was 0.8 too, but that range was 0.5 to 1.6, and it predicted the changes between one laboratory's films no better than assuming none. In–Zn and In–Ga–Zn oxides read 0.45 to 0.75, and no oxide of Hf or Zr could be checked. Other temperatures are nearly unchecked, and the cold values can be much lower still, as Si₃N₄'s was at 100 K.", "at_300_k_w_per_m_k": 0.646, "along_x_y_and_z_at_300_k_w_per_m_k": [0.655, 0.658, 0.623], "by_temperature_w_per_m_k": {"100 K": 0.311, "150 K": 0.425, "200 K": 0.517, "250 K": 0.589, "300 K": 0.646, "400 K": 0.723, "500 K": 0.77, "600 K": 0.8}}, "dielectric_response": {"method": "Perturbation theory in r²SCAN+rVV10 by our DFT code, on a shifted 2×2×2 mesh, with the ions' part from the harmonic modes at Γ. One soft mode can dominate that part in a cell.", "known_error": "These weren't themselves checked against measurements. In 356 oxide cells both constants were a median 2% above those of a method in VASP, whose static constant erred by about 25% against measured oxides. That one was 1.6 to 1.8 times too high for five of nine films with much La or Zr, and only 0.4 to 0.6 of the four highest measured constants, those of Nb₂O₅, SrTa₂O₆, LaLuO₃ and a bismuth borate.", "electronic_dielectric_constant": 4.71, "static_dielectric_constant": 15.2, "mean_born_charges_e": {"Hf": 4.64, "N": -2.82, "O": -2.32, "Si": 3.47}}, "run_times": ["r²SCAN+rVV10 relaxation, perturbation theory with a field and Allen–Feldman sums in our DFT code (104 atoms): 661 s on 16 vCPUs (AMD EPYC)."]}